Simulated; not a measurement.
{"formula": "C14H12Br2O2", "space_group": "P-1", "property": "electric field gradients and quadrupole couplings", "method": {"name": "r²SCAN+rVV10", "program": "dft", "known_error": "In our tests on 74 crystals, 83 quadrupole couplings of various elements lay typically 10% from the measured ones, and within 25% four times in five, though small ones can be far off."}, "notes": ["The gradients are for atoms at rest. Vzz is the tensor's principal value of largest size. A coupling is the size of eQVzz/h, for the isotope's tabulated quadrupole moment Q (Stone, IAEA, INDC(NDS)-0833, 2021). A site's number counts its element's sites in the structure's order.", "Our tests had no ²H. Where water or a CH₃, NH₃ or NH₄ group turns, a measured coupling is an average, and can be far smaller.", "The remaining notes are on the crystal's structure and ground state.", "In a crystal of molecules, the gap in r²SCAN+rVV10 was typically 35 to 45% narrower than by G₀W₀ in our tests."], "caution": "Some of these results are doubtful; see the notes after them.", "structure": {"cell": {"a": 8.042, "b": 8.743, "c": 9.597, "alpha": 73.72, "beta": 80.7, "gamma": 72.45}, "sites": [["C", "2i", 0.0182, 0.1808, 0.1709], ["C", "2i", 0.0555, 0.6705, 0.0718], ["C", "2i", 0.0788, 0.2152, 0.8731], ["C", "2i", 0.09, 0.688, 0.9185], ["C", "2i", 0.1545, 0.0604, 0.1185], ["C", "2i", 0.1652, 0.5303, 0.1745], ["C", "2i", 0.1854, 0.0775, 0.9641], ["C", "2i", 0.1829, 0.3592, 0.4142], ["C", "2i", 0.2376, 0.5724, 0.8511], ["C", "2i", 0.2608, 0.9207, 0.21], ["C", "2i", 0.3208, 0.9543, 0.9123], ["C", "2i", 0.3088, 0.4136, 0.4779], ["C", "2i", 0.392, 0.8058, 0.1554], ["C", "2i", 0.4229, 0.8225, 1.0041], ["H", "2i", 0.0045, 0.8331, 0.7124], ["H", "2i", 0.1022, 0.2308, 0.7565], ["H", "2i", 0.0831, 0.3207, 0.4964], ["H", "2i", 0.2259, 0.6007, 0.7344], ["H", "2i", 0.2378, 0.4435, 0.8989], ["H", "2i", 0.2398, 0.5184, 0.5243], ["H", "2i", 0.2508, 0.2593, 0.3614], ["H", "2i", 0.3641, 0.5836, 0.868], ["H", "2i", 0.3722, 0.3112, 0.5641], ["H", "2i", 0.4105, 0.4477, 0.3955], ["H", "2i", 0.4713, 0.7, 0.2279], ["H", "2i", 0.5245, 0.7296, 0.9618], ["O", "2i", 0.0827, 0.4957, 0.308], ["O", "2i", 0.3134, 0.454, 0.1431], ["Br", "2i", 0.2203, 0.8878, 0.4156], ["Br", "2i", 0.362, 0.9662, 0.7094]], "relaxed_in": "r²SCAN+rVV10", "starting_structure": "a measured one from the Crystallography Open Database"}, "values": {"sites": {"C1": {"Vzz_1e21_V_per_m2": 2.45, "asymmetry": 0.25}, "C2": {"Vzz_1e21_V_per_m2": 1.96, "asymmetry": 0.72}, "C3": {"Vzz_1e21_V_per_m2": 3.16, "asymmetry": 0.16}, "C4": {"Vzz_1e21_V_per_m2": 3.23, "asymmetry": 0.28}, "C5": {"Vzz_1e21_V_per_m2": 2.44, "asymmetry": 0.38}, "C6": {"Vzz_1e21_V_per_m2": -3.32, "asymmetry": 0.94}, "C7": {"Vzz_1e21_V_per_m2": 2.08, "asymmetry": 0.4}, "C8": {"Vzz_1e21_V_per_m2": 5.03, "asymmetry": 0.17}, "C9": {"Vzz_1e21_V_per_m2": 1.1, "asymmetry": 0.27}, "C10": {"Vzz_1e21_V_per_m2": -3.23, "asymmetry": 0.86}, "C11": {"Vzz_1e21_V_per_m2": -3.34, "asymmetry": 0.73}, "C12": {"Vzz_1e21_V_per_m2": 0.74, "asymmetry": 0.1}, "C13": {"Vzz_1e21_V_per_m2": 2.62, "asymmetry": 0.04}, "C14": {"Vzz_1e21_V_per_m2": 2.79, "asymmetry": 0.34}, "H1": {"Vzz_1e21_V_per_m2": 2.86, "asymmetry": 0.08, "isotope": "2H", "quadrupole_coupling_size_MHz": 0.198, "highest_NQR_line_MHz": 0.152}, "H2": {"Vzz_1e21_V_per_m2": 2.87, "asymmetry": 0.06, "isotope": "2H", "quadrupole_coupling_size_MHz": 0.198, "highest_NQR_line_MHz": 0.152}, "H3": {"Vzz_1e21_V_per_m2": 2.72, "asymmetry": 0.09, "isotope": "2H", "quadrupole_coupling_size_MHz": 0.188, "highest_NQR_line_MHz": 0.145}, "H4": {"Vzz_1e21_V_per_m2": 2.82, "asymmetry": 0.06, "isotope": "2H", "quadrupole_coupling_size_MHz": 0.195, "highest_NQR_line_MHz": 0.149}, "H5": {"Vzz_1e21_V_per_m2": 2.81, "asymmetry": 0.04, "isotope": "2H", "quadrupole_coupling_size_MHz": 0.194, "highest_NQR_line_MHz": 0.148}, "H6": {"Vzz_1e21_V_per_m2": 2.83, "asymmetry": 0.04, "isotope": "2H", "quadrupole_coupling_size_MHz": 0.196, "highest_NQR_line_MHz": 0.149}, "H7": {"Vzz_1e21_V_per_m2": 2.68, "asymmetry": 0.09, "isotope": "2H", "quadrupole_coupling_size_MHz": 0.185, "highest_NQR_line_MHz": 0.143}, "H8": {"Vzz_1e21_V_per_m2": 2.73, "asymmetry": 0.04, "isotope": "2H", "quadrupole_coupling_size_MHz": 0.189, "highest_NQR_line_MHz": 0.143}, "H9": {"Vzz_1e21_V_per_m2": 2.8, "asymmetry": 0.03, "isotope": "2H", "quadrupole_coupling_size_MHz": 0.193, "highest_NQR_line_MHz": 0.147}, "H10": {"Vzz_1e21_V_per_m2": 2.83, "asymmetry": 0.02, "isotope": "2H", "quadrupole_coupling_size_MHz": 0.195, "highest_NQR_line_MHz": 0.147}, "H11": {"Vzz_1e21_V_per_m2": 2.89, "asymmetry": 0.07, "isotope": "2H", "quadrupole_coupling_size_MHz": 0.2, "highest_NQR_line_MHz": 0.153}, "H12": {"Vzz_1e21_V_per_m2": 2.73, "asymmetry": 0.07, "isotope": "2H", "quadrupole_coupling_size_MHz": 0.188, "highest_NQR_line_MHz": 0.145}, "O1": {"Vzz_1e21_V_per_m2": 15.3, "asymmetry": 0.36, "isotope": "17O", "quadrupole_coupling_size_MHz": 9.48, "highest_NQR_line_MHz": 2.78}, "O2": {"Vzz_1e21_V_per_m2": -15.2, "asymmetry": 0.01, "isotope": "17O", "quadrupole_coupling_size_MHz": 9.44, "highest_NQR_line_MHz": 2.83}, "Br1": {"Vzz_1e21_V_per_m2": 74.2, "asymmetry": 0.13, "Vzz_axis": "towards a neighbouring C", "isotope": "79Br", "quadrupole_coupling_size_MHz": 554, "highest_NQR_line_MHz": 278}, "Br2": {"Vzz_1e21_V_per_m2": 74.4, "asymmetry": 0.11, "Vzz_axis": "towards a neighbouring C", "isotope": "79Br", "quadrupole_coupling_size_MHz": 556, "highest_NQR_line_MHz": 278}}}, "ground_state": {"method": "r²SCAN+rVV10", "program": "dft", "energy_above_hull_meV_per_atom": 184, "magnetic_order": "none"}, "notes_on_the_results": {"notes": ["By Löwdin's projections, Br1's p orbital along the axis of Vzz holds 1.21 electrons, and the two across it 1.94 each on average; Br2's p orbital along the axis of Vzz holds 1.21 electrons, and the two across it 1.94 each on average. These counts move charge from anions to cations, so they compare only between sites with like neighbours, and to about 0.03 electron. In our tests such counts followed large changes of a gradient, but not always those of about 10%.", "Where the asymmetry is near 1, Vzz's sign and axis say little.", "The remaining notes are on the crystal's structure and ground state.", "Its volume ends 7% smaller than in the measured structure from which it began. The calculation leaves out thermal and zero-point expansion."]}, "run_times": {"this_property": ["r²SCAN+rVV10 single point with electric field gradients (60 atoms, 75 k-points): 14 s on 16 vCPUs (AMD EPYC).", "r²SCAN+rVV10 single point (60 atoms, 75 k-points): 74 s on 16 vCPUs (Intel Xeon).", "Together these used 23 vCPU-minutes."]}}